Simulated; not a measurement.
{"property": "migration barrier of a dopant or an impurity", "host": "Si", "host_structure": "diamond-cubic", "guest": "B", "defect": "interstitial B", "charge": 1, "unpaired_electrons": 0, "choice_of_charge": "A rough first look in r²SCAN tried the charges +3, +1 and −1, and set aside +3, for which it had no lowest form that held its carriers. This one was taken as the lowest of the rest over part of the gap. It needn't be the stable one at a given Fermi level.", "definition": "The highest point of the lowest path that was found on which the guest can travel without end in at least one direction, counted from the defect's lowest form (a form is a relaxed local minimum), at a fixed charge and spin. As for diffusion in equilibrium, the path needn't pass through that form, though a guest that starts there has to get out of it first. The guest may take a host atom's site while that atom stays beside it (within 3.3 Å for the lowest form, unless the path has a lower one, and about 4.7 Å on the way, or 0.3 Å more in the larger cell). It leaves out the energy to form the defect, and any trapping at others.", "method": "Plane-wave PAW DFT in our DFT code, on the host's r²SCAN lattice, with the supercell fixed and all atoms free. Forms were relaxed from many starts and joined by climbing-image elastic bands, in r²SCAN at 420 eV, in 64 sites with 2×2×2 k-points. The search then went on from its low forms and hops in 216 sites with one mean-value k-point. In all it took 90 relaxations and 79 bands in r²SCAN. r²SCAN's barrier is from single points on the deciding structures, at 520 eV with 2×2×2 k-points. HSE06's adds to each of those the change from r²SCAN to HSE06 in the 64-site cell, where both relaxed the forms and the bands. HSE06 had no search of its own. The barrier has no spin polarisation. Single points at 420 eV, with the searches' k-points, then tested the lowest form and the highest saddle against r²SCAN's triplet and, if that lay under 2.5 eV above, against a start with opposite spins. Warnings about magnetism can come from those. A charged cell has a uniform background, and no correction, which would nearly cancel in a barrier. There is no zero-point, thermal, spin–orbit or added dispersion term.", "known_errors": "Against measured barriers of interstitials, r²SCAN missed 13 in covalent semiconductors, mostly silicon, by 0.11 eV on average (at worst 0.75 too low); 5 of H, Li and He in TiO₂, SnO₂ and In₂O₃ by 0.42 eV on average (at worst 1.15 too low); and 10 loosely measured ones, most in nitrides, by 0.43 eV on average (at worst 1.15 too low). HSE06 did about as well. None was of a halogen or in HfO₂, ZrO₂ or Al₂O₃, and a measured barrier can include trapping or be along a harder direction. The search can miss a lower form or path. A second one, with other random starts and twice the effort, moved 3 of 97 barriers by over 0.1 eV. VASP, on the same structures, came within 0.02 eV of 18 r²SCAN barriers of closed-shell defects in hosts with a gap, on average, and 0.11 at worst.", "migration_barrier_eV": {"r2SCAN": 0.74, "HSE06": 0.75}, "r2SCAN_barrier_is_for_travel": "in all three dimensions", "directions": {"about": "These are r²SCAN's as relaxed, and those by extent count from form A. Directions and planes are in the conventional cell, and stand for their equivalents, which together may span more dimensions than one path does. All but the lowest had a lighter search, and so are upper bounds.", "r2SCAN_barriers_by_extent_of_travel_eV": {"in all three dimensions": 0.73}, "if_it_never_rests_on_a_host_site": {"r2SCAN_barrier_eV": 0.54, "from_a_form_whose_r2SCAN_energy_is_eV": 0.35, "which_is": "B between the sites. Nearest to the guest are 3 Si at 1.87 to 1.97 Å."}}, "path": {"about": "Structures and energies here are r²SCAN's as relaxed, before the final single points, and energies count from form A. A letter stands for all of a form's copies by symmetry, and a hop may be taken either way. Up to five of the lowest forms are listed, with those on the path. Other atoms than those named may lie well off their sites.", "forms": {"A": {"r2SCAN_energy_eV": 0.0, "is": "B on a site of Si, with a displaced Si atom 2.0 Å from it. Nearest to the guest are 5 Si at 2.03 to 2.25 Å."}, "B": {"r2SCAN_energy_eV": 0.35, "is": "B between the sites. Nearest to the guest are 3 Si at 1.87 to 1.97 Å."}, "C": {"r2SCAN_energy_eV": 0.46, "is": "B on a site of Si, with a displaced Si atom 2.6 Å from it. Nearest to the guest are 4 Si at 2.10 to 2.17 Å and 1 Si at 2.56 Å."}, "D": {"r2SCAN_energy_eV": 0.65, "is": "B between the sites. Nearest to the guest are 2 Si at 1.86 Å."}, "E": {"r2SCAN_energy_eV": 0.69, "is": "B between the sites. Nearest to the guest are 3 Si at 2.23 to 2.24 Å, 3 Si at 2.53 to 2.56 Å and 1 Si at 2.78 Å."}}, "hops": [{"hop": 1, "between": ["A", "D"], "largest_moves": "Si by 1.3 Å and B by 1.1 Å", "r2SCAN_energies_along_it_eV": [0.0, 0.38, 0.73, 0.68, 0.65], "is_the_highest": true}, {"hop": 2, "between": ["B", "A"], "largest_moves": "Si by 1.6 Å and B by 1.1 Å", "r2SCAN_energies_along_it_eV": [0.36, 0.48, 0.63, 0.35, 0.0]}], "a_sequence_of_hops_that_repeats": [1, 1, 2, 2], "at_the_highest_saddle": "Nearest to the guest are 2 Si at 1.85 to 1.93 Å."}, "r2SCAN_as_relaxed_by_sites_in_the_supercell_eV": {"64": 0.74, "216": 0.73, "64, for the larger cell's form and saddle": 0.79}, "structures": {"about": "The cells are the host's r²SCAN ones. The atoms are those within 4.5 Å of the guest, in Å from it, as r²SCAN relaxed them. The saddle needn't lie beside the lowest form.", "space_group": "Fd-3m (227)", "conventional_cell_ang": [[5.444, 0.0, 0.0], [0.0, 5.444, 0.0], [0.0, 0.0, 5.444]], "supercell_ang": [[0.0, -16.332, 0.0], [-16.332, 0.0, 0.0], [0.0, 0.0, -16.332]], "lowest_form": ["B 0.00 0.00 0.00", "Si 1.17 -1.17 1.17", "Si -1.21 1.21 -1.21", "Si -1.34 -1.27 1.27", "Si 1.27 1.34 1.27", "Si 1.27 -1.27 -1.35", "Si -2.65 2.65 0.03", "Si 0.03 2.65 -2.65", "Si -2.65 -0.03 -2.65", "Si -2.69 0.00 2.74", "Si -2.69 -2.74 0.00", "Si 0.00 2.69 2.74", "Si 2.74 2.69 0.00", "Si 0.00 -2.74 -2.69", "Si 2.74 0.00 -2.69", "Si -0.01 -2.74 2.74", "Si 2.74 0.01 2.74", "Si 2.74 -2.74 -0.01", "Si -4.06 1.35 1.38", "Si -1.35 4.06 1.38", "Si -4.06 -1.39 -1.35"], "highest_saddle": ["B 0.00 0.00 0.00", "Si 1.03 -1.03 -1.14", "Si -1.12 1.12 1.09", "Si 1.82 -1.82 0.97", "Si 1.86 1.04 -1.92", "Si -1.04 -1.86 -1.92", "Si 0.40 2.40 2.34", "Si -2.40 -0.40 2.34", "Si -2.38 2.38 -0.46", "Si 3.12 -0.36 2.28", "Si 0.36 -3.12 2.28", "Si 3.12 2.34 -0.43", "Si -2.34 -3.12 -0.43", "Si 0.36 2.34 -3.19", "Si -2.34 -0.36 -3.19", "Si 1.75 0.98 3.65", "Si -0.98 -1.75 3.65", "Si 1.74 3.70 0.91", "Si -3.70 -1.74 0.91", "Si -0.98 3.70 -1.81", "Si -3.70 0.97 -1.81", "Si 3.16 -3.16 -0.44"]}, "warnings_in_any_run_including_those_set_aside": {"cutoff_below_recommended": "The cutoff of 420 eV is below the recommended 500 eV.", "neb_end_point": "The last end point has a residual force of 0.067 eV/Å, so the barrier from this end point is underestimated.", "barrier_in_doubt": "The path is highest at an end point, so it has no barrier, to the accuracy of force_tolerance.", "lost_moment": "An atom or the cell lost its initial magnetic moment."}, "run_times": ["a first look at one charge, with several r²SCAN relaxations side by side, in our DFT code (65 atoms): 523 s on 16 vCPUs (AMD EPYC).", "a stretch of the search, which is many r²SCAN relaxations and elastic bands, in our DFT code, 4 runs (65 to 217 atoms): 635 to 6,372 s each on 16 vCPUs (AMD EPYC).", "r²SCAN single point, in our DFT code, 2 runs (65 atoms): 25 to 30 s each on 16 vCPUs (AMD EPYC).", "r²SCAN single point, at the higher cutoff and on the finer mesh, in our DFT code, 5 runs (217 atoms): 126 to 169 s each on 16 vCPUs (AMD EPYC).", "relaxations in r²SCAN and then in HSE06, in our DFT code (65 atoms): 86 s on 16 vCPUs (AMD EPYC).", "elastic bands in r²SCAN and then in HSE06, with their ends' relaxations, in our DFT code, 4 runs (65 atoms): 378 to 557 s each on 16 vCPUs (AMD EPYC).", "HSE06 single point, in our DFT code (65 atoms): 63 s on 16 vCPUs (AMD EPYC).", "r²SCAN single points that test a closed shell against spin-polarised states, in our DFT code (217 atoms): 344 s on 16 vCPUs (AMD EPYC).", "r²SCAN and HSE06 single points that test a closed shell against spin-polarised states, in our DFT code, 2 runs (65 atoms): 415 to 498 s each on 16 vCPUs (AMD EPYC)."]}